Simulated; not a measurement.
{"formula": "LiErO2", "space_group": "P2_1/c", "property": "dielectric response", "method": {"name": "r²SCAN perturbation theory, at 0 K", "program": "our DFT code", "known_error": "In our tests against measurements, in r²SCAN, electronic permittivities of main-group and closed-shell compounds were typically 4% too high (65 crystals), and static ones under 20 were 4% off (85, mostly measured at room temperature); in oxides with 4f in the core, three electronic ones were within 7% and four static ones under 30 were 1 to 22% off."}, "notes": ["The indices and the reflectance, at normal incidence, hold well below the gap and above the vibrations, and the polarisability is by Clausius and Mossotti's relation. A single permittivity is a mean over directions, and the single index and the reflectance follow from the mean electronic permittivity. The principal indices are listed lowest first, and the birefringence is their spread.", "Tensors have x along a and y in the plane of a and b, and a Born tensor is that of the atom at its site's listed position, with a row for each direction of the field. An element's sites are numbered in the structure's order.", "The listed frequencies are harmonic, at Γ and transverse, with each degenerate set given once. Stability away from Γ wasn't calculated.", "The remaining notes are on the crystal's structure and ground state.", "A real form can lie above another if it is made at high pressure or temperature. DFT can also misrank two forms, as r²SCAN puts rutile above anatase, and hcp Co above bcc.", "Er is calculated as trivalent, with its 4f electrons held in the core, so their moment and levels are left out. Its PAW file is pslibrary's, regenerated with an added f projector that was set by agreement with VASP.", "The gap in r²SCAN is usually too narrow, but the 4f levels that are left out, above all Pr's and Tb's, can really lie inside a wide gap, and make the real one narrower still."], "caution": "The crystal's structure or ground state is in some doubt; see the notes after the results.", "structure": {"cell": {"a": 6.078, "b": 6.09, "c": 6.158, "beta": 119.01}, "sites": [["Li", "4e", 0.2115, 0.1543, 0.4395], ["Er", "4e", 0.2653, 0.6302, 0.5198], ["O", "4e", 0.0453, 0.6091, 0.7361], ["O", "4e", 0.4906, 0.1692, 0.1596]], "relaxed_in": "r²SCAN", "starting_structure": "a measured one from the Crystallography Open Database"}, "values": {"static_permittivity": 13.1, "electronic_permittivity": 3.47, "ionic_permittivity": 9.63, "refractive_index": 1.86, "principal_refractive_indices": [1.85, 1.856, 1.88], "birefringence": 0.029, "reflectance_below_the_gap": 0.091, "electronic_polarisability_Å3_per_formula_unit": 5.37, "static_permittivity_tensor": [[15.0, 0, -3.4], [0, 10.9, 0], [-3.4, 0, 13.4]], "electronic_permittivity_tensor": [[3.5, 0, -0.04], [0, 3.42, 0], [-0.04, 0, 3.48]], "born_charges_e": [{"site": "Li", "mean": 1.03, "tensor": [[1.02, -0.01, 0.03], [-0.01, 1.04, 0.06], [0.03, 0.05, 1.01]]}, {"site": "Er", "mean": 3.61, "tensor": [[3.58, -0.05, 0.07], [0.02, 3.62, 0.15], [0.05, -0.1, 3.63]]}, {"site": "O1", "mean": -2.29, "tensor": [[-2.27, -0.35, -0.07], [-0.36, -2.27, -0.7], [-0.07, -0.63, -2.34]]}, {"site": "O2", "mean": -2.34, "tensor": [[-2.34, -0.4, -0.03], [-0.4, -2.39, -0.73], [-0.02, -0.82, -2.31]]}], "infrared_active_frequencies_cm-1": [92, 119, 169, 201, 216, 237, 285, 300, 302, 346, 365, 380, 382, 425, 435, 453, 457, 513, 540, 559, 647], "permittivity_that_each_adds": [0.11, 1.18, 0.09, 0.88, 0.06, 0.0, 2.52, 1.28, 1.46, 0.02, 0.0, 0.0, 0.03, 0.51, 0.36, 0.3, 0.35, 0.27, 0.17, 0.02, 0.02], "other_optical_frequencies_cm-1": [89, 112, 116, 143, 152, 152, 187, 213, 250, 271, 280, 344, 370, 382, 401, 412, 438, 475, 478, 489, 534, 546, 554, 656], "highest_polar_longitudinal_frequency_cm-1": 707}, "ground_state": {"method": "r²SCAN", "program": "our DFT code", "energy_above_hull_meV_per_atom": 13, "magnetic_order_without_4f_moments": "none"}, "notes_on_the_results": {"notes": ["Of the 9.63 that the ions add to the mean permittivity, 2.52 comes from the vibration at 285 cm⁻¹ (kinetic energy 82% O and 16% Er), 1.46 from that at 302 cm⁻¹ (77% O and 17% Er) and 1.28 from that at 300 cm⁻¹ (77% O and 18% Er). The lowest vibration that adds 0.1 or more is at 92 cm⁻¹ (84% Er and 12% Li), and adds 0.11. The polar vibrations' mean frequency, weighted by what each adds and taken over inverse squares, is 223 cm⁻¹.", "The lowest optical vibration's kinetic energy is 80% Er and 15% O, and the highest one's 93% O.", "The structure's symmetry forbids piezoelectricity.", "The remaining notes are on the crystal's structure and ground state.", "The crystal lies 13 meV per atom above another structure of this formula, one built by analogy with a form of LiDyO₂, in space group Pnma."]}, "run_times": {"this_property": ["Our DFT code, r²SCAN DFPT Γ-point phonons, permittivity and Born charges with their ground state (16 atoms, 48 k-points, 4×4×4 k-mesh for the field's response in a reduced basis, 128-point k-mesh for the sum of the electric susceptibility): 1.9 min on 16 vCPUs (AMD EPYC)."]}}